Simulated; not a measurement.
{"film": "amorphous In–Ga–Zn oxide (In:Ga:Zn = 2:1:3)", "defect": "one added H", "method": "Plane-wave PAW DFT in VASP 6.6.1, with the potentials In_d, Ga_d_GW, Zn, O and H, at 450 eV, in a periodic amorphous cell of about 72 metal atoms, made self-consistent at the one k-point (¼, ¼, ¼). Each run begins with a rough one in PBEsol, which in a charged cell gives a BRMIX warning, as it starts from neutral atoms. Every run is a single point at a structure that r²SCAN relaxed in our DFT code, in a cell that a learned potential had quenched. A defect's structure is a minimum from a search about one site. It needn't be the lowest there, nor its charge the stable one. The cell has one defect for about 100 O, and a uniform background cancels any charge. Its O are matched to the perfect film's by the least movement, which also names any vacant site, and a distance from the defect is from the nearest of that site and its H. r²SCAN and LAK are meta-GGAs, and HSE06 is a screened hybrid. A shift is a core electron's binding energy, as XPS sees it, less its element's mean in the perfect cell. An initial-state shift has no hole, and is that of the depth of r²SCAN's 1s level, for the metals too. A shift with the hole comes from the cost in total energy of taking an electron from one atom's O 1s, In 3d, Ga 2p or Zn 2p shell and out of the cell, while the valence electrons relax, without spin, and the atoms and the other core electrons are held. That cost less the 1s level's depth is set against its mean over eight O, or two atoms of that metal, drawn at random from the perfect cell, and the difference is added to the initial-state shift. A defect's cell is aligned with the perfect one on the levels of the half of the atoms that lie furthest from the defect. The atoms described are any hydroxyl's O, the nearest metal to any H on metal and, where electrons are trapped, the nearby metal or pair of metals whose spheres gain most s electrons in r²SCAN. Beside an H, those must also match the metals that hold the electrons in our DFT code. If that leaves no O or no metal, the most changed one is added, which is that within 4 Å whose 1s level the defect moves most, up or down. In, Ga and Zn count as bonded to O within 2.65, 2.35 and 2.5 Å, and to H within 2.45, 2.2 and 2.25, and H to O within 1.3.", "film's_making": "The film is modelled by 7 cubic, periodic and stoichiometric cells of 162 atoms, with no surface and no hydrogen of their own. A learned potential cooled each from a melt, at 10 K/ps from 1,900 to 700 K, at no pressure. 3 more of this film's cells were dropped for beginning to crystallise. r²SCAN relaxed the cells to zero pressure, though a cube keeps a shear stress of about 1 GPa, and aged them: it put a vacancy (neutral, and +2) or a proton at each O, or a hydride beside each metal atom, relaxed, undid that and relaxed again, and kept any form that was over 0.04 eV lower with no O–O or metal–metal bond. A wider search can still find lower ones. A sputtered or ALD film isn't made so, and its structure may differ.", "known_errors": "An initial-state shift can have the wrong sign beside a defect: in our first 450 or so defects, r²SCAN's hole added 0.4 to 1.0 eV at a hydroxyl, and took 0.3 to 1.0 eV from a metal with trapped electrons, 0.2 ± 0.1 from a hydride's metal and 0.1 ± 0.2 from an O beside a vacancy. Beside a charged defect that was alone, with no free carriers, the shifts would be roughly 0.2 eV higher for each positive charge and lower for each negative one, which can be 100% of them, and that isn't added. The few drawn atoms leave the zero of the shifts with a hole unsure by about 0.04 eV, or 8% of a shift of 0.5 eV. In five defects' cells, a cutoff of 600 eV or four k-points moved r²SCAN's shifts by at most 0.01 eV, or 2% of their mean size. Between gases, such shifts were within about 5% of those of PySCF with all electrons, though each metal had only two or three gases. No larger cell was tried, and no second code has repeated a film.", "lab_check": "Against hydroxyls' measured O 1s shifts in eight crystalline hydroxides and oxyhydroxides, r²SCAN's were 14% (0.16 eV) off on average, mostly too small, which passes our bar of 25%. LAK's and HSE06's were 12% off. In amorphous InGaZnO₄, ZnGa₂O₄ and ZnAl₂O₄, seven separations of O 1s from a metal's line, less the same in that metal's own oxide, were 92% (0.23 eV) off in r²SCAN, which misses that bar, though the sources themselves scatter by 0.1 to 0.3 eV. The shifts of metal–metal bonds in GaSe and InSe had the right sign and were 33% too small, but are too few for a test. No shift at a vacancy or a hydride was checked.", "series": "XPS shifts: added H atoms in amorphous In–Ga–Zn oxide (In:Ga:Zn = 2:1:3)", "cell": {"name": "cell 4, site 84", "atoms_with_no_defect": "In24 Ga12 Zn36 O90", "side_Å": 12.63, "film's_density_g/cm³": 6.06}, "charge": "−1", "hydrogen_is": "H on metal", "atoms_within_4_Å_of_the_defect_or_described_below,_by_their_numbers_in_this_cell,_xyz_in_Å": "H 162: 0.00 0.00 0.00; Zn 45: -0.60 -1.33 0.77; Zn 53: -1.38 0.46 -0.94; O 74: 1.62 1.49 0.02; Ga 28: 0.25 2.30 0.88; Zn 41: 1.27 1.06 -1.85; O 103: -2.40 -1.03 -0.02; O 144: -1.43 2.25 0.08; O 112: -0.40 -2.69 -0.57; O 143: -0.39 0.54 -2.74; O 153: 0.45 -1.54 2.41; O 145: 2.02 -0.83 -1.95; O 150: -0.13 1.61 2.57; Ga 27: 1.24 -2.42 -1.35; Zn 46: 2.44 -1.25 1.79; O 142: 2.44 -2.57 0.13; Ga 24: -2.14 -2.69 -1.23; In 18: -0.87 -0.20 3.55; O 81: -2.90 1.08 -1.99; Zn 64: -2.51 2.19 1.71; O 135: 2.66 0.58 2.65; O 138: -2.68 0.61 2.87; In 0: 3.37 1.89 1.03", "about_this_form": ["This form came from a search for H on metal, which usually isn't the lowest at this charge: in r²SCAN a hydroxyl beside a metal–metal bond is often lower."], "atoms": [{"line": "O 1s of atom 112", "is": "the most changed O within 4 Å", "neighbours_(and_how_many_O_each_metal_has)": "Ga at 1.84 Å (4 O), Ga at 1.86 Å (5 O), Zn at 1.92 Å (3 O)", "from_the_defect_Å": 2.78, "in_the_perfect_film": "Ga at 1.82 Å (4 O), Ga at 1.84 Å (4 O), Zn at 1.95 Å (4 O)", "moved_from_there_Å": 0.51, "initial-state_shift_in_r²SCAN_eV": -0.15, "of_which_the_change_from_the_perfect_film_eV": -0.44, "shift_with_the_hole_eV": {"r²SCAN": 0.22, "LAK": 0.22, "HSE06": 0.22}}, {"line": "Zn 2p of atom 45", "is": "the nearest metal to an H on metal", "neighbours": "O at 1.92, 1.96 and 1.99 Å; H at 1.65 Å; nearest metal Zn at 2.59 Å", "from_the_defect_Å": 1.65, "in_the_perfect_film": "O at 1.87, 1.95, 2.00 and 2.08 Å; nearest metal Ga at 2.74 Å", "moved_from_there_Å": 0.91, "initial-state_shift_in_r²SCAN_eV": 0.72, "of_which_the_change_from_the_perfect_film_eV": 0.44, "shift_with_the_hole_eV": {"r²SCAN": 0.26, "LAK": 0.2, "HSE06": 0.28}}], "other_atoms_within_4_Å": {"columns": "the atom (and its neighbours), its distance from the defect in Å, its initial-state shift in r²SCAN, and the change in that from the perfect film, in eV", "rows": ["Zn 53 (4 O and 1 H, was 4 O) 1.73 -0.02 0.07", "O 74 (InGaZn) 2.20 -0.45 -0.26", "Ga 28 (4 O) 2.48 -0.43 0.03", "Zn 41 (4 O) 2.48 -0.16 0.07", "O 103 (InGaZn2, was InZn2) 2.61 -0.32 0.21", "O 144 (GaZn4) 2.67 0.00 0.14", "O 143 (InZn3) 2.81 -0.32 -0.20", "O 153 (InGaZn2) 2.90 1.05 0.34", "O 145 (InGaZn) 2.93 -0.17 0.01", "O 150 (In2Ga, was In2GaZn) 3.03 -0.06 0.01", "Ga 27 (4 O) 3.04 0.05 -0.06", "Zn 46 (4 O) 3.28 0.66 0.16", "O 142 (InGaZn2) 3.54 0.40 -0.05", "Ga 24 (5 O, was 4 O) 3.65 -0.13 -0.39", "In 18 (5 O) 3.66 0.34 0.14", "O 81 (InZn3) 3.68 -0.59 0.02", "Zn 64 (4 O, was 5 O) 3.74 -0.13 0.11", "O 135 (In2Zn2) 3.80 -0.15 0.06", "O 138 (In2Zn2) 3.97 0.03 0.32", "In 0 (6 O) 3.99 -0.23 -0.05"]}, "initial-state_shifts_in_r²SCAN_of_the_cell's_90_O": {"mean_change_from_the_perfect_film_of_the_12_within_4_Å_eV": 0.01, "greatest_eV": {"here": 1.05, "at_the_same_sites_in_the_perfect_film": 0.77}, "number_over_+0.8_eV": {"here": 2, "at_the_same_sites_in_the_perfect_film": 0}}, "rough_addition_to_the_shifts_beside_the_defect_if_it_were_alone,_with_no_background_or_free_carriers,_as_a_point_charge_in_the_film's_calculated_static_permittivity_eV": -0.18, "mean_seconds_for_one_hole_on_16_vCPUs,_with_the_last_two_starting_from_r²SCAN's_orbitals": {"the start in PBEsol": 234, "r²SCAN": 420, "LAK": 558, "HSE06": 3352}, "run_times": ["r²SCAN ground state, with core levels and field gradients, in VASP, 2 runs (162 to 163 atoms): 672 to 779 s each on 16 vCPUs (AMD EPYC, Intel Xeon).", "single points with a core hole in r²SCAN, then LAK, then HSE06, in VASP, 2 runs (163 atoms): 3,615 to 5,515 s each on 16 vCPUs (AMD EPYC).", "LAK ground state, with core levels and field gradients, in VASP (163 atoms): 899 s on 16 vCPUs (AMD EPYC).", "HSE06 ground state, with core levels and field gradients, in VASP (163 atoms): 2,194 s on 16 vCPUs (AMD EPYC)."]}